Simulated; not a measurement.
{"formula": "MgAgSn", "space_group": "I4/mmm", "property": "Mössbauer parameters", "of": {"nucleus": "119Sn"}, "method": {"name": "r²SCAN", "program": "dft", "known_error": "In our tests its isomer shifts missed 27 measured ones by 0.12 mm/s on average, and its splittings were typically a quarter off, and too large for tin(II)."}, "notes": ["The parameters are for atoms at rest. Velocities are for the γ ray of 23.87 keV. The splitting has the sign of eQVzz, for the excited level's tabulated quadrupole moment Q of −132 mb (Stone, IAEA, INDC(NDS)-0833, 2021).", "The isomer shift is against CaSnO₃ or SnO₂, from the density at the nucleus by a straight line that is fitted to the measured shifts of 27 sites. How well it ranks similar crystals hasn't been tested.", "Spin–orbit coupling is left out, which can move the gradients at and beside Sn. In our tests it moved some heavy elements' by next to nothing, and Bi's in Bi₂Se₃ by over half."], "structure": {"cell": {"a": 3.281, "c": 24.167}, "sites": [["Mg", "4e", 0, 0, 0.1487], ["Ag", "4e", 0, 0, 0.284], ["Sn", "4e", 0, 0, 0.4375]], "relaxed_in": "r²SCAN", "starting_structure": "a calculated one from the Alexandria database"}, "values": {"sites": {"Sn": {"isomer_shift_mm_per_s": 2.51, "quadrupole_splitting_mm_per_s": 0.36, "Vzz_1e21_V_per_m2": -4.33, "asymmetry": 0, "Vzz_axis": "along c (towards a neighbouring Sn)"}}}, "ground_state": {"method": "r²SCAN", "program": "dft", "energy_above_hull_meV_per_atom": 81, "magnetic_order": "none"}, "notes_on_the_results": {"notes": ["At Sn, a coarser mesh of k-points changes the quadrupole splitting by 0.04 mm/s.", "By Löwdin's projections, Sn's valence shell holds 1.67 s and 2.91 p electrons, of which the p orbital along the axis of Vzz holds 1.07 electrons, and the two across it 0.92 each on average. These counts move charge from anions to cations, so they compare only between sites with like neighbours, and to about 0.03 electron. In our tests an imbalance of under 0.2 electron followed the gradient poorly. In a few test crystals an s electron was worth about +3.6 mm/s of shift, and a p electron −0.4.", "The remaining notes are on the crystal's structure and ground state.", "The crystal lies 81 meV per atom above another structure of this formula, one built by analogy with a form of MgAuSn, in space group F-43m."]}, "run_times": {"this_property": ["r²SCAN single point with electric field gradients (6 atoms, 3,125 k-points): 16 s on 16 vCPUs (Intel Xeon).", "r²SCAN single point with electric field gradients (6 atoms, 1,600 k-points): 39 s on 4 vCPUs (Intel Xeon).", "r²SCAN single point (6 atoms, 675 k-points): 24 s on 4 vCPUs (Intel Xeon).", "Together these used 8.5 vCPU-minutes."]}}